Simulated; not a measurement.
{"formula": "K3ZnH5", "space_group": "I4/mcm", "property": "phonon spectrum", "method": {"name": "harmonic phonons by finite displacements in r²SCAN", "program": "The DFT code for the forces and phonopy 4.13 for the interpolation, with our own scripts for the force constants and sums", "known_error": "In our tests of r²SCAN on insulators without moments, the highest optical frequency at Γ, without any longitudinal shift, was typically 1.3% from the measured one (91 crystals) and the entropy at 298 K 1.2% (62), with nine in ten within about 6 and 4%, but one soft polar mode was 30% too low."}, "notes": ["The force constants are from frozen waves at 4 distinct wavevectors, on a superlattice that is at least 14 Å across.", "The LO–TO splitting is from Born charges and ε∞ found by perturbation theory with r²SCAN.", "The sums over the modes are given whether or not the crystal survives to each temperature, and leave out anharmonicity and thermal expansion.", "An instability between the calculated wavevectors could be missed, as could a weak one to a uniform strain.", "The Debye temperature is that of a Debye spectrum with the same mean frequency, and can lie far from the usual one, which rests on the sound waves.", "The dispersion's lines are in the reciprocal axes of the conventional cell, and run from Γ up to the wave that doubles the primitive cell. A point with * is interpolated, which is least sure for the lowest branches, and can make a real mode imaginary. At ζ = 0 the longitudinal modes have their shift for that direction.", "Wavevectors q are in the reciprocal axes of the conventional cell.", "The remaining notes are on the crystal's structure and ground state.", "The gap in r²SCAN is typically 20 to 30% too narrow, by our tests."], "values": {"has_imaginary_modes": false, "highest_frequency_cm-1": 1587, "optical_frequencies_at_gamma_cm-1": [48, 48, 76, 76, 82, 82, 97, 102, 102, 104, 112, 112, 112, 116, 128, 128, 137, 137, 144, 151, 157, 273, 273, 290, 320, 339, 339, 575, 603, 603, 626, 637, 670, 670, 673, 674, 674, 703, 708, 710, 710, 757, 758, 1498, 1498, 1499, 1499, 1512, 1519, 1574, 1579], "frequencies_at_zone_boundary_cm-1": {"q = (1/2, 0, 1/2)": [51, 51, 63, 63, 71, 71, 82, 82, 93, 93, 101, 101, 111, 111, 114, 114, 120, 120, 126, 126, 138, 138, 149, 149, 297, 297, 304, 304, 325, 325, 602, 602, 623, 623, 636, 636, 666, 666, 704, 704, 720, 720, 746, 746, 757, 757, 1492, 1492, 1511, 1511, 1529, 1529, 1579, 1579], "q = (1/2, 1/2, 0)": [58, 62, 62, 62, 71, 74, 75, 88, 94, 98, 100, 100, 102, 106, 115, 119, 122, 126, 130, 131, 137, 137, 144, 152, 241, 280, 284, 300, 342, 379, 597, 608, 621, 623, 626, 632, 635, 654, 706, 717, 721, 727, 735, 753, 762, 768, 1485, 1500, 1502, 1510, 1529, 1529, 1577, 1583], "q = (0, 0, 1)": [67, 67, 71, 71, 78, 78, 86, 86, 89, 98, 100, 100, 100, 102, 107, 107, 110, 122, 124, 132, 132, 142, 143, 152, 253, 253, 271, 301, 356, 356, 615, 629, 629, 634, 634, 635, 648, 648, 696, 701, 722, 724, 729, 754, 754, 777, 1485, 1485, 1508, 1516, 1516, 1557, 1575, 1587]}, "dispersion_cm-1": {"(ζ, 0, 0)": {"ζ = 0": [0, 0, 0, 48, 48, 76, 82, 82, 84, 97, 102, 102, 104, 112, 112, 116, 119, 128, 128, 137, 144, 148, 151, 157, 273, 273, 290, 320, 339, 339, 575, 603, 626, 637, 669, 670, 673, 674, 674, 703, 708, 710, 710, 757, 758, 771, 1498, 1498, 1499, 1512, 1519, 1541, 1574, 1579], "ζ = 1/2*": [53, 55, 60, 63, 71, 80, 81, 83, 84, 89, 97, 107, 109, 110, 114, 118, 119, 122, 125, 131, 134, 134, 148, 153, 287, 297, 303, 305, 325, 333, 592, 609, 616, 630, 632, 639, 659, 676, 687, 717, 720, 721, 738, 744, 761, 765, 1488, 1495, 1509, 1511, 1528, 1532, 1579, 1582], "ζ = 1": [67, 67, 71, 71, 78, 78, 86, 86, 89, 98, 100, 100, 100, 102, 107, 107, 110, 122, 124, 132, 132, 142, 143, 152, 253, 253, 271, 301, 356, 356, 615, 629, 629, 634, 634, 635, 648, 648, 696, 701, 722, 724, 729, 754, 754, 777, 1485, 1485, 1508, 1516, 1516, 1557, 1575, 1587]}, "(ζ, ζ, 0)": {"ζ = 0": [0, 0, 0, 48, 48, 76, 82, 82, 84, 97, 102, 102, 104, 112, 112, 116, 119, 128, 128, 137, 144, 148, 151, 157, 273, 273, 290, 320, 339, 339, 575, 603, 626, 637, 669, 670, 673, 674, 674, 703, 708, 710, 710, 757, 758, 771, 1498, 1498, 1499, 1512, 1519, 1541, 1574, 1579], "ζ = 1/4*": [32, 41, 54, 56, 60, 74, 79, 84, 86, 98, 101, 104, 105, 109, 113, 119, 125, 128, 128, 129, 139, 140, 149, 153, 276, 295, 298, 304, 331, 341, 584, 610, 615, 633, 634, 652, 653, 683, 692, 703, 715, 720, 733, 753, 755, 770, 1490, 1499, 1501, 1512, 1520, 1539, 1579, 1579], "ζ = 1/2": [58, 62, 62, 62, 71, 74, 75, 88, 94, 98, 100, 100, 102, 106, 115, 119, 122, 126, 130, 131, 137, 137, 144, 152, 241, 280, 284, 300, 342, 379, 597, 608, 621, 623, 626, 632, 635, 654, 706, 717, 721, 727, 735, 753, 762, 768, 1485, 1500, 1502, 1510, 1529, 1529, 1577, 1583]}, "(0, 0, ζ)": {"ζ = 0": [0, 0, 0, 48, 48, 76, 76, 82, 82, 97, 102, 102, 104, 112, 112, 112, 121, 128, 128, 137, 137, 151, 157, 162, 273, 273, 290, 320, 339, 339, 603, 603, 626, 635, 670, 670, 673, 674, 674, 703, 708, 710, 710, 757, 758, 760, 1498, 1498, 1499, 1499, 1519, 1558, 1574, 1579], "ζ = 1/2*": [40, 40, 62, 62, 63, 79, 79, 82, 82, 91, 100, 101, 107, 107, 107, 118, 120, 120, 132, 135, 135, 145, 152, 154, 259, 259, 297, 299, 349, 349, 613, 613, 621, 645, 645, 653, 663, 667, 667, 701, 718, 737, 737, 739, 742, 773, 1490, 1490, 1509, 1509, 1514, 1558, 1574, 1582], "ζ = 1": [67, 67, 71, 71, 78, 78, 86, 86, 89, 98, 100, 100, 100, 102, 107, 107, 110, 122, 124, 132, 132, 142, 143, 152, 253, 253, 271, 301, 356, 356, 615, 629, 629, 634, 634, 635, 648, 648, 696, 701, 722, 724, 729, 754, 754, 777, 1485, 1485, 1508, 1516, 1516, 1557, 1575, 1587]}}, "density_of_states": {"bin_width_cm-1": 100, "percent_of_modes": [19, 25, 6, 5, 0, 1, 15, 14, 0, 0, 0, 0, 0, 0, 4, 11]}, "mean_frequency_cm-1": 507, "mean_frequency_by_element_cm-1": {"K": 106, "Zn": 126, "H": 825}, "debye_temperature_of_the_mean_frequency_K": 973, "widest_gap_cm-1": 708, "branch_groups": [{"branches": 24, "range_cm-1": [0, 162], "kinetic_energy_percent": {"K": 75, "Zn": 24}}, {"branches": 6, "range_cm-1": [241, 379], "kinetic_energy_percent": {"H": 98}}, {"branches": 16, "range_cm-1": [575, 777], "kinetic_energy_percent": {"H": 99}}, {"branches": 6, "range_cm-1": [1485, 1558], "kinetic_energy_percent": {"H": 99}}, {"branches": 2, "range_cm-1": [1574, 1587], "kinetic_energy_percent": {"H": 100}}], "zero_point_energy_meV_per_atom": 94.4, "vibrational_free_energy_meV_per_atom": {"50 K": 94, "100 K": 91, "200 K": 77, "298 K": 57, "600 K": -37, "1000 K": -211}, "vibrational_entropy_J_per_K_mol_atoms": {"50 K": 3.1, "100 K": 8.7, "200 K": 16.8, "298 K": 22.9, "600 K": 36.1, "1000 K": 47.4}, "isochoric_heat_capacity_J_per_K_mol_atoms": {"50 K": 5.8, "100 K": 10.0, "200 K": 13.8, "298 K": 16.5, "600 K": 21.0, "1000 K": 23.1}, "isochoric_specific_heat_at_298_K_J_per_g_K": 0.792, "mean_on_site_force_constant_N_per_m": {"K": 30, "Zn": 173, "H": 52}, "rms_displacement_along_one_axis_at_298_K_Å": {"K": 0.161, "Zn": 0.133, "H": 0.222}, "rms_displacement_along_one_axis_at_0_K_Å": {"K": 0.068, "Zn": 0.054, "H": 0.171}, "rms_displacement_by_axis_at_298_K_Å": {"K": {"c": 0.156, "perpendicular to c": 0.163}, "Zn": {"c": 0.12, "perpendicular to c": 0.14}, "H": {"c": 0.217, "perpendicular to c": 0.225}}}, "structure": {"cell": {"a": 7.462, "c": 11.124}, "sites": [["K", "4a", 0, 0, 0.25], ["K", "8h", 0.179, 0.679, 0], ["Zn", "4b", 0, 0.5, 0.25], ["H", "4c", 0, 0, 0], ["H", "16l", 0.125, 0.625, 0.3379]], "relaxed_in": "r²SCAN", "starting_structure": "a measured one, of the deuterated compound, from the Crystallography Open Database"}, "ground_state": {"method": "r²SCAN", "program": "dft", "energy_above_hull_meV_per_atom": 0, "magnetic_order": "none"}, "notes_on_the_results": {"notes": ["The optical frequencies at Γ are without the shift of the longitudinal modes, which takes none above the highest.", "The zone's boundary is listed only where a wave doubles the cell. The softest mode there has 69% of its kinetic energy on K and 29% on Zn. K moves furthest."]}, "run_times": {"this_property": ["r²SCAN single point (18 atoms, 4×4×4 k-mesh): 11 s on 4 vCPUs (AMD EPYC).", "r²SCAN single point, 41 runs: from 7 s (18 atoms, 4×4×4 k-mesh) to 18 s (36 atoms, 32 k-points) on 16 vCPUs, summing to 9.4 min.", "r²SCAN DFPT permittivity and Born charges with their ground state (18 atoms, 3×3×3 k-mesh, further k-points of its own for the field's response): 9 s on 16 vCPUs (AMD EPYC).", "phonopy, phonon spectrum and thermal properties from given force constants (18 atoms): 4 s on 4 vCPUs (AMD EPYC).", "phonopy, phonon density of states from given force constants (18 atoms): 3 s on 4 vCPUs (AMD EPYC).", "phonopy, phonon dispersion from given force constants (18 atoms): 1 s on 4 vCPUs (AMD EPYC).", "Together these used 2.6 vCPU-hours."]}}